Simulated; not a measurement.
{"material": "amorphous SiO₂/largely crystalline HfO₂ with an oxide layer of 75% Be and 25% Th", "family": "dipole layers between amorphous silica and largely crystalline hafnia", "design": {"dopant": "Be", "codopant": "Th", "share": 25}, "added_cations_1e14_per_cm2": {"Be": 5.44, "Th": 1.81}, "method": "Learned potentials made this structure. NEP89 quenched the two films, and PET-MAD relaxed them, and then, with every mass set to 25 u, melted the middle of the stack at 5000 K, held it at 3200 K for 4.5 ps, cooled it to 1400 K in 9 ps and then to 100 K, and relaxed it. r²SCAN at 500 eV (PAW, Γ point, dipole correction) then relaxed it for up to 12 steps, towards 0.12 eV/Å. Atoms tagged 0 stayed where the potentials put them, and those tagged 2 moved as one body. The undoped stacks' and crystalline oxides' values were calculated beforehand in the DFT code, with the same PAW files. A threshold shift is the vacuum step of a blank, which is the same stack with a layer of HfO₂, less this stack's.", "check_against_measurements": "This method missed its check: for six elements, differences between mean shifts were 0.32 V off, where 0.25 was allowed and predicting no change gives 0.44. That supports a large change's direction, and not its size. The other quantities are unchecked. No measured shift was compared for Be. No measured shift was compared for Th.", "limits": "There is no silicon channel, gate metal or fixed charge, and the layer was put at the interface by hand. The potentials have no explicit long-range electrostatics. PET-MAD's energies favour large dipoles more than r²SCAN's do, so it probably exaggerates differences between layers. The slab's free faces can set its gap. The melt's height is fixed by an assumed volume for each oxide, which the added thickness mostly repeats.", "note": "This is one small glass. Its step scatters from glass to glass by 0.6 to 1.2 V, depending on the layer, so only the mean of many is a prediction. A state's shares are as the DFT code divides it among the atoms, and another division would give other shares.", "zero_of_the_shifts": "The blank only adds HfO₂ to HfO₂, which should shift nothing, yet its vacuum step lies 0.26 ± 0.05 V from that of the stack with no layer, for an unknown cause. So the zero of these shifts is unsure by about that much, and those from the blank were mostly more negative than the measured ones. This layer's mean shift is negative from the blank and positive from the stack with no layer, so the calculation doesn't show which way it moves a threshold.", "threshold_shift_of_all_cells_V": {"mean": -0.109, "standard_error": 0.065, "cells": 127, "mean_from_the_stack_with_no_layer": 0.157}, "r2SCAN": {"vacuum_step_hafnia_less_silica_eV": -0.376, "slab_gap_eV": 3.807, "highest_filled_state_shares": {"O": 0.93, "Si": 0.0, "Hf": 0.05, "Th": 0.0, "Be": 0.02}, "lowest_empty_state_shares": {"O": 0.62, "Si": 0.2, "Hf": 0.04, "Th": 0.13, "Be": 0.01}, "threshold_shift_V": -0.6, "largest_force_left_eV_per_angstrom": 0.108, "dopants": {"Be": {"effective_coordination_number": 3.24, "oxygen_bond_angstrom": 1.577, "share_of_its_oxygens_on_Si": 0.24, "share_of_its_oxygens_on_Hf": 0.82}, "Th": {"effective_coordination_number": 4.9, "oxygen_bond_angstrom": 2.286, "share_of_its_oxygens_on_Si": 0.27, "share_of_its_oxygens_on_Hf": 0.64}}, "Si_O_Si_bridges": 46, "oxygens_on_one_Si": 5, "O_O_bonds": 0}, "structure_from_the_learned_potentials": {"cell_angstrom": [10.5, 10.5, 28.0], "elements": "O O O O O O Si O Si Si Si O O O O O Si Si Si O O O O O O Si Si Si O O O Si O O O O Si O O O O Si O O O O Si Si O O Si Si O O Si O O O O O Si Si Si Si O O O Si O O O Si O O Hf O O Hf O Hf O O O Hf O Hf O O O O Hf O Hf Hf Hf Hf O O O O O O Hf O O O Hf O Hf O O O O Hf O O Hf Hf O O O Hf O O Hf O Hf O O O Hf Hf O O O Hf Hf O O O O Hf O O Th O Be O Th O O O Be Be Be O O O Be Be O O", "tags": "101110011011010001010010011000100001011110010000100011110011111001010101211122122221221112212111211211222111121122221212211221122111221221112221111111111111111111", "positions_angstrom": [[7.977, 2.73, 9.665], [5.072, 6.774, 6.378], [5.294, 6.562, 9.952], [3.534, 4.258, 12.609], [0.949, 8.507, 11.896], [7.881, 7.636, 6.041], [1.552, 8.604, 6.384], [7.242, 8.099, 10.75], [4.184, 5.437, 9.69], [4.148, 9.952, 6.216], [9.005, 0.651, 13.142], [3.097, 5.936, 10.757], [2.979, 3.093, 6.286], [4.302, 1.927, 12.203], [3.766, 5.393, 8.108], [9.77, 1.144, 8.473], [4.413, 2.364, 6.517], [7.16, 9.719, 11.057], [8.202, 1.289, 8.877], [4.674, 3.957, 10.238], [1.189, 4.68, 7.867], [5.832, 3.13, 6.209], [2.313, 0.243, 11.885], [2.469, 7.542, 7.248], [9.342, 5.638, 5.32], [0.481, 7.002, 11.487], [3.954, 0.37, 11.776], [9.357, 4.074, 5.767], [6.7, 7.83, 8.233], [0.802, 9.751, 7.247], [0.75, 6.707, 9.894], [0.252, 5.694, 8.728], [4.373, 0.968, 5.669], [9.897, 6.681, 7.728], [2.63, 5.498, 5.785], [7.587, 5.59, 9.568], [3.447, 0.871, 8.67], [8.23, 2.081, 13.025], [0.604, 10.007, 9.911], [8.429, 4.314, 11.667], [9.443, 6.885, 11.9], [7.42, 2.819, 6.489], [1.883, 1.278, 8.487], [2.452, 4.942, 15.123], [0.444, 3.66, 5.679], [4.423, 2.023, 8.105], [1.805, 4.212, 6.411], [0.62, 0.262, 8.486], [8.149, 9.978, 12.326], [3.784, 10.035, 7.809], [9.432, 7.019, 6.188], [6.34, 7.835, 6.655], [5.677, 10.028, 11.68], [9.918, 4.557, 9.531], [6.788, 6.994, 9.604], [1.295, 5.964, 12.454], [8.34, 2.939, 5.081], [7.462, 1.465, 7.422], [3.629, 6.757, 13.427], [3.974, 0.491, 10.134], [4.694, 3.426, 11.769], [8.442, 4.264, 10.048], [2.909, 5.807, 12.378], [3.541, 6.37, 6.833], [8.438, 3.956, 7.165], [7.582, 0.089, 9.762], [2.795, 9.296, 5.511], [7.682, 3.608, 12.914], [5.598, 9.187, 6.091], [10.383, 0.548, 12.296], [0.24, 7.899, 5.644], [0.922, 10.071, 11.503], [7.738, 2.999, 20.901], [8.589, 1.159, 19.126], [2.649, 6.537, 18.669], [9.179, 4.608, 19.249], [7.737, 10.0, 20.902], [3.899, 1.245, 21.398], [3.996, 6.167, 17.159], [1.234, 6.494, 22.493], [7.781, 1.247, 22.858], [10.266, 6.496, 21.099], [10.265, 2.996, 21.101], [7.989, 3.101, 18.459], [2.528, 4.745, 22.869], [1.234, 2.994, 22.494], [10.497, 9.662, 16.555], [1.252, 4.787, 18.545], [1.124, 1.427, 18.245], [7.781, 4.747, 22.856], [6.488, 2.994, 22.488], [3.538, 8.31, 19.254], [9.151, 4.745, 21.386], [5.276, 4.539, 17.734], [3.073, 10.171, 15.147], [7.723, 9.898, 18.708], [0.088, 1.245, 22.914], [1.597, 7.102, 16.934], [9.702, 6.49, 17.737], [5.342, 1.244, 22.919], [3.571, 3.058, 17.287], [5.843, 10.112, 18.14], [1.234, 9.994, 22.494], [0.087, 4.746, 22.915], [2.488, 6.498, 20.912], [6.088, 2.527, 17.975], [0.132, 1.214, 16.471], [6.512, 4.819, 19.276], [4.7, 1.104, 17.605], [10.264, 9.994, 21.103], [4.284, 8.519, 15.663], [3.553, 1.272, 19.302], [5.012, 9.995, 21.106], [6.488, 6.494, 22.487], [2.529, 1.248, 22.871], [5.341, 8.244, 22.919], [6.196, 8.298, 16.203], [9.151, 1.245, 21.386], [4.113, 10.116, 13.323], [2.486, 2.999, 20.911], [7.739, 6.498, 20.901], [2.967, 6.87, 15.423], [3.044, 10.249, 17.182], [2.529, 8.247, 22.868], [3.9, 8.244, 21.397], [8.654, 8.258, 19.31], [7.833, 6.338, 18.728], [5.341, 4.744, 22.919], [7.78, 8.246, 22.856], [9.306, 2.575, 16.978], [2.159, 9.816, 18.894], [2.276, 3.056, 18.84], [0.087, 8.243, 22.916], [5.012, 2.994, 21.106], [9.514, 8.209, 14.802], [6.488, 9.993, 22.488], [9.152, 8.244, 21.386], [0.964, 8.266, 18.952], [7.839, 9.496, 16.642], [5.424, 4.262, 15.613], [5.013, 6.494, 21.105], [3.899, 4.744, 21.398], [2.486, 10.001, 20.912], [3.705, 4.723, 19.275], [3.612, 3.201, 14.911], [7.4, 4.741, 17.082], [6.949, 4.949, 15.552], [6.412, 7.42, 17.953], [8.063, 7.11, 13.547], [1.814, 8.605, 14.804], [1.755, 1.379, 15.253], [6.095, 3.644, 12.516], [0.409, 8.646, 15.357], [9.032, 9.55, 15.646], [5.526, 9.506, 13.219], [6.523, 8.77, 14.063], [9.252, 0.396, 14.722], [7.846, 4.62, 14.163], [0.293, 7.582, 17.731], [10.305, 5.231, 18.359], [4.568, 1.119, 15.571], [6.852, 6.604, 15.377]]}, "structure_after_r2SCAN": {"cell_angstrom": [10.5, 10.5, 28.0], "elements": "O O O O O O Si O Si Si Si O O O O O Si Si Si O O O O O O Si Si Si O O O Si O O O O Si O O O O Si O O O O Si Si O O Si Si O O Si O O O O O Si Si Si Si O O O Si O O O Si O O Hf O O Hf O Hf O O O Hf O Hf O O O O Hf O Hf Hf Hf Hf O O O O O O Hf O O O Hf O Hf O O O O Hf O O Hf Hf O O O Hf O O Hf O Hf O O O Hf Hf O O O Hf Hf O O O O Hf O O Th O Be O Th O O O Be Be Be O O O Be Be O O", "tags": "101110011011010001010010011000100001011110010000100011110011111001010101211122122221221112212111211211222111121122221212211221122111221221112221111111111111111111", "positions_angstrom": [[7.982, 2.723, 9.657], [5.072, 6.774, 6.378], [5.296, 6.462, 9.958], [3.374, 4.055, 12.471], [0.919, 8.482, 11.879], [7.881, 7.636, 6.041], [1.552, 8.604, 6.384], [7.204, 8.042, 10.701], [4.167, 5.354, 9.681], [4.148, 9.952, 6.216], [8.916, 0.516, 13.075], [3.047, 5.843, 10.703], [2.979, 3.093, 6.286], [4.311, 1.786, 12.225], [3.766, 5.393, 8.108], [9.77, 1.144, 8.473], [4.413, 2.364, 6.517], [7.124, 9.653, 11.0], [8.202, 1.289, 8.877], [4.6, 3.841, 10.17], [1.189, 4.68, 7.867], [5.832, 3.13, 6.209], [2.238, 0.283, 11.852], [2.469, 7.542, 7.248], [9.342, 5.638, 5.32], [0.416, 6.99, 11.452], [3.898, 0.255, 11.744], [9.357, 4.074, 5.767], [6.7, 7.83, 8.233], [0.802, 9.751, 7.247], [0.752, 6.731, 9.859], [0.252, 5.694, 8.728], [4.373, 0.968, 5.669], [9.897, 6.681, 7.728], [2.63, 5.498, 5.785], [7.589, 5.55, 9.537], [3.447, 0.871, 8.67], [8.122, 1.932, 12.923], [0.59, 9.972, 9.884], [8.404, 4.26, 11.678], [9.369, 6.866, 11.794], [7.42, 2.819, 6.489], [1.883, 1.278, 8.487], [2.203, 4.662, 14.88], [0.444, 3.66, 5.679], [4.423, 2.023, 8.105], [1.805, 4.212, 6.411], [0.62, 0.262, 8.486], [8.104, 9.858, 12.259], [3.784, 10.035, 7.809], [9.432, 7.019, 6.188], [6.34, 7.835, 6.655], [5.641, 9.947, 11.601], [9.931, 4.555, 9.55], [6.769, 6.941, 9.578], [1.2, 5.875, 12.365], [8.34, 2.939, 5.081], [7.462, 1.465, 7.422], [3.586, 6.513, 13.353], [3.938, 0.447, 10.117], [4.612, 3.291, 11.701], [8.453, 4.249, 10.054], [2.802, 5.628, 12.302], [3.541, 6.37, 6.833], [8.438, 3.956, 7.165], [7.568, 0.07, 9.732], [2.795, 9.296, 5.511], [7.591, 3.457, 12.839], [5.598, 9.187, 6.091], [10.308, 0.507, 12.249], [0.24, 7.899, 5.644], [0.874, 10.044, 11.48], [7.444, 2.575, 20.706], [8.289, 0.732, 18.929], [2.354, 6.136, 18.501], [8.892, 4.192, 19.066], [7.443, 9.576, 20.707], [3.605, 0.822, 21.204], [3.743, 5.816, 17.02], [0.94, 6.071, 22.299], [7.487, 0.824, 22.664], [9.972, 6.073, 20.905], [9.971, 2.572, 20.907], [7.708, 2.687, 18.297], [2.234, 4.321, 22.675], [0.94, 2.571, 22.299], [10.357, 9.369, 16.422], [0.963, 4.362, 18.328], [0.869, 1.024, 18.125], [7.487, 4.323, 22.662], [6.194, 2.57, 22.293], [3.248, 7.908, 19.05], [8.857, 4.322, 21.191], [5.001, 4.138, 17.551], [2.861, 9.822, 14.976], [7.442, 9.453, 18.536], [-0.206, 0.821, 22.72], [1.313, 6.734, 16.731], [9.428, 6.037, 17.52], [5.048, 0.82, 22.725], [3.29, 2.676, 17.089], [5.596, 9.706, 17.78], [0.94, 9.57, 22.3], [-0.207, 4.322, 22.721], [2.194, 6.075, 20.718], [5.818, 2.148, 17.769], [-0.078, 0.912, 16.323], [6.212, 4.434, 19.1], [4.428, 0.725, 17.411], [9.97, 9.571, 20.908], [4.09, 8.223, 15.504], [3.307, 0.867, 19.112], [4.718, 9.571, 20.912], [6.194, 6.07, 22.293], [2.235, 0.824, 22.676], [5.047, 7.82, 22.724], [6.0, 8.072, 16.055], [8.857, 0.822, 21.192], [3.984, 9.809, 13.154], [2.192, 2.576, 20.716], [7.445, 6.075, 20.706], [2.777, 6.538, 15.303], [2.764, 9.887, 16.997], [2.235, 7.824, 22.673], [3.607, 7.821, 21.202], [8.444, 7.849, 19.117], [7.562, 5.942, 18.531], [5.047, 4.321, 22.724], [7.486, 7.823, 22.661], [9.106, 2.28, 16.863], [1.849, 9.398, 18.695], [2.01, 2.654, 18.667], [-0.207, 7.82, 22.721], [4.718, 2.571, 20.912], [9.367, 7.929, 14.691], [6.194, 9.57, 22.294], [8.858, 7.821, 21.191], [0.698, 7.801, 18.79], [7.71, 9.184, 16.482], [5.154, 3.954, 15.424], [4.719, 6.07, 20.91], [3.605, 4.321, 21.203], [2.192, 9.577, 20.717], [3.414, 4.314, 19.088], [3.308, 2.858, 14.754], [7.113, 4.417, 16.93], [6.678, 4.697, 15.423], [6.234, 7.168, 17.797], [7.922, 6.826, 13.458], [1.632, 8.253, 14.649], [1.544, 1.079, 15.099], [6.042, 3.582, 12.348], [0.263, 8.284, 15.295], [8.914, 9.254, 15.523], [5.426, 9.275, 13.073], [6.406, 8.528, 13.914], [9.106, 0.171, 14.635], [7.705, 4.387, 14.136], [0.019, 7.103, 17.588], [10.002, 4.751, 18.119], [4.32, 0.788, 15.386], [6.616, 6.341, 15.243]]}, "run_times": ["melt and quench of 2 cells with the learned potential PET-MAD, 64 runs (162 atoms): 2,350 to 7,315 s each on 4 vCPUs (AMD EPYC, Intel Xeon).", "r²SCAN relaxation, 128 runs (162 atoms): 141 to 1,270 s each on 16 vCPUs (AMD EPYC, Intel Xeon).", "HSE06 single point, 4 runs (162 atoms): 645 to 1,052 s each on 16 vCPUs (AMD EPYC, Intel Xeon)."]}